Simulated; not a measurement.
{"formula": "Sr3Ca3Ag4", "space_group": "Amm2", "property": "plasma frequency and Fermi velocity", "method": {"name": "r²SCAN", "program": "The DFT code and BoltzTraP2 26.3.1", "known_error": "In our tests on 28 metals, its plasma frequencies missed the measured ones by 13% in the median and were mostly too high, most of all in the magnets Fe and FeSn, at 1.7 and 2.6 times the measured."}, "notes": ["BoltzTraP2 interpolated the bands from 730 irreducible k-points. The sums over the Fermi surface are at 300 K, without spin–orbit coupling. The plasma frequency is Drude's, unscreened. All electrons are taken to have one mean free path λ, which isn't calculated. Correlations that make electrons heavier are left out."], "structure": {"cell": {"a": 4.56, "b": 11.81, "c": 11.822}, "sites": [["Sr", "2a", 0, 0, 0], ["Sr", "4d", 0, 0.1687, 0.3358], ["Ca", "2a", 0, 0, 0.6653], ["Ca", "4e", 0.5, 0.2459, 0.5864], ["Ag", "2b", 0.5, 0, 0.213], ["Ag", "2b", 0.5, 0, 0.4643], ["Ag", "4e", 0.5, 0.1209, 0.829]], "relaxed_in": "r²SCAN", "starting_structure": "a calculated one from the Alexandria database"}, "values": {"plasma_frequency_eV": 3.02, "rms_fermi_velocity_1e5_m_per_s": 3.76, "resistivity_times_mean_free_path_1e-16_ohm_m2": 22.3, "lowest_plasma_frequency_eV": 2.89, "highest_plasma_frequency_eV": 3.17, "resistivity_times_mean_free_path_along_best_axis_1e-16_ohm_m2": 21.6, "resistivity_times_mean_free_path_along_worst_axis_1e-16_ohm_m2": 23.6}, "ground_state": {"method": "r²SCAN", "program": "dft", "energy_above_hull_meV_per_atom": 9, "magnetic_order": "none"}, "notes_on_the_results": {"notes": ["The plasma frequency is 3.17 eV along a, 2.98 along c and 2.89 along b, with a root mean square of 3.02. On their own k-mesh, these sums have 0.78 states per eV and atom at the Fermi level.", "The resistivity times λ is 21.6 × 10⁻¹⁶ Ω m² along c, 21.8 along a and 23.6 along b, with a harmonic mean of 22.3."]}, "run_times": {"this_property": ["r²SCAN single point with band energies, 7 runs (10 atoms, 168 k-points): from 19 s (bands at 52 k-points) to 52 s (bands at 320 k-points) on 16 vCPUs (AMD EPYC), summing to 4.8 min.", "BoltzTraP2, band interpolation and Boltzmann transport, 4 runs (10 atoms, 6 bands): from 2 s (52 irreducible k-points) to 4 s (730 irreducible k-points) on 4 vCPUs (AMD EPYC), summing to 12 s.", "Together these used 78 vCPU-minutes."]}}